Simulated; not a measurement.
{"formula": "LiSr2CoN2", "space_group": "P4_2/mnm", "property": "phonon spectrum", "method": {"name": "harmonic phonons by finite displacements in r²SCAN", "program": "The DFT code for the forces and phonopy 4.13 for the interpolation, with our own scripts for the force constants and sums", "known_error": "In our tests of r²SCAN on magnetic insulators, mostly with a U, the highest optical frequency at Γ, without any longitudinal shift, was typically 1% from the measured one and at worst 35% (17 crystals), and the entropy, which lacks the spins' part, up to 22% too low (4)."}, "notes": ["The force constants are from frozen waves at 6 distinct wavevectors, on a superlattice that is at least 10 Å across.", "The LO–TO splitting is from Born charges and ε∞ found by perturbation theory with PBEsol+U, on the crystal as relaxed in PBEsol+U, with a U of 3.32 eV on Co, so the longitudinal modes and the highest frequency are less sure than the rest.", "The optical frequencies at Γ are without the shift of the longitudinal modes.", "The sums over the modes are given whether or not the crystal survives to each temperature, and leave out anharmonicity, thermal expansion and the spins' part.", "An instability between the calculated wavevectors could be missed, as could a weak one to a uniform strain.", "The Debye temperature is that of a Debye spectrum with the same mean frequency, and can lie far from the usual one, which rests on the sound waves.", "The dispersion's lines are in the reciprocal axes of the conventional cell, and run from Γ up to the wave that doubles the primitive cell. A point with * is interpolated, which is least sure for the lowest branches, and can make a real mode imaginary. At ζ = 0 the longitudinal modes have their shift for that direction.", "The remaining notes are on the crystal's structure and ground state.", "r²SCAN can choose the wrong magnetic order, or give one to a crystal that really has none."], "caution": "The crystal's structure or ground state is in some doubt; see the notes after the results.", "structure": {"cell": {"a": 5.381, "c": 7.329}, "sites": [["Li", "2a", 0, 0, 0], ["Sr", "4d", 0, 0.5, 0.25], ["Co", "2b", 0, 0, 0.5], ["N", "4f", 0.2644, 0.2644, 0]], "relaxed_in": "r²SCAN", "starting_structure": "a calculated one from the Materials Project"}, "values": {"has_imaginary_modes": false, "highest_frequency_cm-1": 705, "optical_frequencies_at_gamma_cm-1": [113, 113, 114, 122, 122, 138, 138, 143, 143, 146, 153, 164, 167, 167, 203, 265, 266, 273, 273, 276, 276, 302, 338, 355, 370, 370, 383, 484, 484, 653, 653, 662, 683], "highest_longitudinal_frequency_at_gamma_cm-1": 701, "frequencies_at_zone_boundary_cm-1": {"Z": [50, 50, 77, 77, 115, 115, 120, 120, 143, 143, 149, 149, 155, 155, 164, 164, 204, 204, 266, 266, 270, 270, 278, 278, 347, 347, 370, 370, 381, 381, 484, 484, 654, 654, 673, 673], "M": [72, 72, 81, 81, 105, 105, 108, 108, 121, 121, 140, 140, 163, 163, 170, 170, 180, 180, 257, 257, 288, 288, 298, 298, 316, 316, 336, 336, 359, 359, 487, 487, 658, 658, 690, 690], "A": [77, 77, 100, 100, 106, 106, 111, 111, 126, 126, 141, 141, 149, 149, 167, 167, 169, 169, 266, 266, 288, 288, 290, 290, 308, 308, 351, 351, 366, 366, 487, 487, 658, 658, 687, 687], "X": [78, 78, 88, 88, 98, 98, 126, 126, 133, 133, 158, 158, 161, 161, 168, 168, 191, 191, 249, 249, 276, 276, 317, 317, 332, 332, 335, 335, 378, 378, 466, 466, 668, 668, 698, 698], "R": [94, 94, 97, 97, 106, 106, 114, 114, 140, 140, 141, 141, 164, 164, 171, 171, 191, 191, 250, 250, 274, 274, 320, 320, 329, 329, 350, 350, 383, 383, 467, 467, 668, 668, 691, 691]}, "dispersion_cm-1": {"(ζ, 0, 0)": {"ζ = 0": [0, 0, 0, 113, 113, 114, 122, 123, 138, 143, 143, 144, 146, 153, 164, 167, 193, 203, 265, 266, 273, 273, 276, 278, 302, 338, 355, 370, 383, 392, 483, 487, 653, 662, 683, 701], "ζ = 1/4*": [40, 51, 75, 100, 108, 115, 119, 120, 138, 140, 152, 153, 157, 158, 161, 166, 191, 197, 251, 255, 275, 279, 294, 301, 312, 333, 349, 359, 379, 387, 475, 476, 659, 667, 689, 700], "ζ = 1/2": [78, 78, 88, 88, 98, 98, 126, 126, 133, 133, 158, 158, 161, 161, 168, 168, 191, 191, 249, 249, 276, 276, 317, 317, 332, 332, 335, 335, 378, 378, 466, 466, 668, 668, 698, 698]}, "(ζ, ζ, 0)": {"ζ = 0": [0, 0, 0, 113, 113, 114, 122, 123, 138, 143, 143, 144, 146, 153, 164, 167, 193, 203, 265, 266, 273, 273, 276, 278, 302, 338, 355, 370, 383, 392, 483, 487, 653, 662, 683, 701], "ζ = 1/4*": [49, 55, 100, 103, 105, 106, 108, 112, 131, 134, 147, 149, 158, 161, 163, 178, 182, 198, 246, 262, 265, 292, 295, 304, 316, 330, 346, 350, 372, 378, 464, 487, 657, 666, 686, 705], "ζ = 1/2": [72, 72, 81, 81, 105, 105, 108, 108, 121, 121, 140, 140, 163, 163, 170, 170, 180, 180, 257, 257, 288, 288, 298, 298, 316, 316, 336, 336, 359, 359, 487, 487, 658, 658, 690, 690]}, "(0, 0, ζ)": {"ζ = 0": [0, 0, 0, 113, 113, 114, 122, 122, 138, 138, 143, 143, 153, 164, 167, 167, 193, 203, 266, 267, 273, 273, 276, 276, 302, 338, 370, 370, 383, 426, 483, 483, 653, 653, 662, 683], "ζ = 1/4*": [30, 30, 61, 95, 95, 123, 123, 124, 143, 143, 148, 150, 150, 158, 166, 166, 200, 201, 266, 267, 271, 271, 277, 277, 316, 351, 370, 370, 373, 412, 484, 484, 653, 653, 665, 680], "ζ = 1/2": [50, 50, 77, 77, 115, 115, 120, 120, 143, 143, 149, 149, 155, 155, 164, 164, 204, 204, 266, 266, 270, 270, 278, 278, 347, 347, 370, 370, 381, 381, 484, 484, 654, 654, 673, 673]}}, "density_of_states": {"bin_width_cm-1": 40, "percent_of_modes": [0, 4, 15, 17, 14, 0, 10, 8, 9, 6, 0, 3, 2, 0, 0, 0, 6, 5]}, "mean_frequency_cm-1": 272, "mean_frequency_by_element_cm-1": {"Li": 350, "Sr": 133, "Co": 205, "N": 406}, "debye_temperature_of_the_mean_frequency_K": 522, "widest_gap_cm-1": 165, "branch_groups": [{"branches": 18, "range_cm-1": [0, 204], "kinetic_energy_percent": {"Sr": 63, "Co": 29}}, {"branches": 12, "range_cm-1": [246, 426], "kinetic_energy_percent": {"N": 63, "Li": 30}}, {"branches": 2, "range_cm-1": [464, 488], "kinetic_energy_percent": {"Li": 89}}, {"branches": 4, "range_cm-1": [653, 705], "kinetic_energy_percent": {"N": 83, "Co": 13}}], "zero_point_energy_meV_per_atom": 50.6, "vibrational_free_energy_meV_per_atom": {"50 K": 50, "100 K": 48, "200 K": 34, "298 K": 12, "600 K": -95, "1000 K": -295}, "vibrational_entropy_J_per_K_mol_atoms": {"50 K": 2.1, "100 K": 7.5, "200 K": 17.8, "298 K": 25.7, "600 K": 41.5, "1000 K": 53.9}, "isochoric_heat_capacity_J_per_K_mol_atoms": {"50 K": 4.7, "100 K": 11.3, "200 K": 18.1, "298 K": 21.0, "600 K": 23.8, "1000 K": 24.5}, "isochoric_specific_heat_at_298_K_J_per_g_K": 0.469, "mean_on_site_force_constant_N_per_m": {"Li": 56, "Sr": 106, "Co": 226, "N": 163}, "rms_displacement_along_one_axis_at_298_K_Å": {"Li": 0.136, "Sr": 0.089, "Co": 0.086, "N": 0.096}, "rms_displacement_along_one_axis_at_0_K_Å": {"Li": 0.091, "Sr": 0.041, "Co": 0.044, "N": 0.062}, "rms_displacement_by_axis_at_298_K_Å": {"Li": {"c": 0.16, "perpendicular to c": 0.121}, "Sr": {"c": 0.082, "perpendicular to c": 0.092}, "Co": {"c": 0.091, "perpendicular to c": 0.083}, "N": {"c": 0.104, "perpendicular to c": 0.092}}}, "ground_state": {"method": "r²SCAN", "program": "dft", "energy_above_hull_meV_per_atom": 0, "magnetic_order": "ferromagnetic"}, "notes_on_the_results": {"notes": ["The zone's boundary is listed only where a wave doubles the cell. The softest mode there has 75% of its kinetic energy on Sr and 16% on Co, and moves the atoms mostly perpendicular to c. Sr moves furthest.", "The forces are those of its calculated ferromagnetic order at 0 K.", "The remaining notes are on the crystal's structure and ground state.", "Without a U, the gap in r²SCAN of a compound with moments on an open d shell can be several times too narrow."]}, "run_times": {"this_property": ["r²SCAN single point (12 atoms, 256 k-points, spin-polarised): 35 s on 4 vCPUs (AMD EPYC).", "r²SCAN single point (12 atoms, 256 k-points, spin-polarised): 35 s on 16 vCPUs (AMD EPYC).", "r²SCAN single point, 28 runs (spin-polarised): from 26 s (12 atoms, 256 k-points) to 1.8 min (24 atoms, 128 k-points) on 16 vCPUs (AMD EPYC), summing to 36 min.", "PBEsol+U single point, 6 runs (12 atoms, spin-polarised): from 7 s (36 k-points, light settings) to 19 s (256 k-points) on 4 vCPUs (AMD EPYC), summing to 66 s.", "PBEsol+U search for the lowest filling of the orbitals, 2 runs (12 atoms, 18 k-points, spin-polarised, light settings): 4 to 14 s each on 4 vCPUs (AMD EPYC).", "PBEsol+U relaxation (12 atoms, 96 k-points, spin-polarised, 5 steps): 18 s on 4 vCPUs (AMD EPYC).", "PBEsol+U single point with band energies (12 atoms, 245 k-points, bands at 79 k-points, spin-polarised): 15 s on 16 vCPUs (AMD EPYC).", "PBEsol+U single point with band energies (12 atoms, 245 k-points, bands at 3 k-points, spin-polarised): 14 s on 4 vCPUs (AMD EPYC).", "PBEsol+U DFPT permittivity and Born charges with their ground state (12 atoms, 245 k-points, 384-point k-mesh for the density and further k-points of its own for the field's response, spin-polarised): 59 s on 16 vCPUs (AMD EPYC).", "phonopy, phonon spectrum and thermal properties from given force constants (12 atoms): 2 s on 4 vCPUs (AMD EPYC).", "phonopy, phonon density of states from given force constants (12 atoms): 2 s on 4 vCPUs (AMD EPYC).", "phonopy, phonon dispersion from given force constants (12 atoms): 2 s on 4 vCPUs (AMD EPYC).", "Together these used 10 vCPU-hours."]}}